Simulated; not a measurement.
{"formula": "RuRh3Pt12", "space_group": "P4/mmm", "property": "Mössbauer parameters", "of": {"nucleus": "99Ru"}, "method": {"name": "r²SCAN", "program": "dft", "known_error": "In our tests its isomer shifts missed 11 measured ones by 0.06 mm/s on average, of a range of 1.9."}, "notes": ["The parameters are for atoms at rest. Velocities are for the γ ray of 89.4 keV. The coupling is eQVzz, for the excited level's tabulated quadrupole moment Q of +231 mb (Stone, IAEA, INDC(NDS)-0833, 2021).", "The hyperfine field rests on the calculated magnetic order, leaves out its orbital and dipolar parts, which can be as large, and isn't given as a value. In our tests on two oxides, with parallel spins, it was 0.9 and 2.9 times the measured one.", "The isomer shift is against Ru metal, from the density at the nucleus by a straight line that is fitted to the measured shifts of 11 sites. Four of those are complex ions, which we calculated in salts of our own choice. We haven't compared this nucleus's calculated couplings with measured ones.", "Spin–orbit coupling is left out, which can move the gradients at and beside Pt. In our tests it moved some heavy elements' by next to nothing, and Bi's in Bi₂Se₃ by over half.", "The gradients are those of the magnetic state, whose order, uneven filling of the orbitals or slight distortion can give a site a gradient or an asymmetry that the structure's symmetry forbids.", "The remaining notes are on the crystal's structure and ground state.", "The magnetic orders were compared without spin–orbit coupling, which is strong on Ru, and can change which is lowest.", "r²SCAN can give a metal moments that are too large, or that the real one lacks, and can choose the wrong order."], "caution": "Some of these results are doubtful; see the notes after them.", "structure": {"cell": {"a": 3.912, "c": 15.619}, "sites": [["Ru", "1a", 0, 0, 0], ["Rh", "1b", 0, 0, 0.5], ["Rh", "2g", 0, 0, 0.2507], ["Pt", "1c", 0.5, 0.5, 0], ["Pt", "1d", 0.5, 0.5, 0.5], ["Pt", "2h", 0.5, 0.5, 0.2499], ["Pt", "4i", 0, 0.5, 0.1242], ["Pt", "4i", 0, 0.5, 0.3752]], "relaxed_in": "r²SCAN", "starting_structure": "a calculated one from the Alexandria database"}, "values": {"sites": {"Ru": {"isomer_shift_mm_per_s": -0.39, "quadrupole_coupling_mm_per_s": 0.08, "Vzz_1e21_V_per_m2": 1.05, "asymmetry": 0.6, "Vzz_axis": "along c", "contact_hyperfine_field_T": null}}}, "ground_state": {"method": "r²SCAN", "program": "dft", "energy_above_hull_meV_per_atom": 21, "magnetic_order": "antiferromagnetic"}, "notes_on_the_results": {"notes": ["At Ru, a coarser mesh of k-points changes the quadrupole coupling by 0.01 mm/s.", "At Ru the calculation gives a contact hyperfine field of size 30.5 T.", "By Löwdin's projections, Ru's d orbitals hold 7.10 electrons, and dxy + dx²−y² − (dxz + dyz)/2 − dz² is +0.04, with z along the axis of Vzz. These counts move charge from anions to cations, so they compare only between sites with like neighbours, and to about 0.03 electron. A positive imbalance makes Vzz more positive, but uneven p orbitals, which aren't counted, often outweigh it."]}, "run_times": {"this_property": ["r²SCAN single point with electric field gradients, 2 runs (32 atoms, spin-polarised): 74 s (112 k-points) and 2.2 min (200 k-points) on 16 vCPUs (AMD EPYC).", "r²SCAN single point (32 atoms, 432 k-points, spin-polarised): 6.4 min on 16 vCPUs (AMD EPYC).", "Together these used 2.6 vCPU-hours."]}}